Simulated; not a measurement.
{"formula": "KMnTiCl6", "space_group": "C2/c", "property": "electric field gradients and quadrupole couplings", "method": {"name": "r²SCAN+U+rVV10 (U = 1.7 eV on Mn and 1.4 eV on Ti)", "program": "dft", "known_error": "In our tests on 74 crystals, none a known magnet or with a U, 83 quadrupole couplings lay typically 10% from the measured ones, but small ones can be far off, and in four salts with nearly degenerate d orbitals Fe's Mössbauer splittings were mostly 1.6 to 3 times too large."}, "notes": ["The gradients are for atoms at rest. Vzz is the tensor's principal value of largest size. A coupling is the size of eQVzz/h, for the isotope's tabulated quadrupole moment Q (Stone, IAEA, INDC(NDS)-0833, 2021). A site's number counts its element's sites in the structure's order.", "The gradients are those of the magnetic state, whose order, uneven filling of the orbitals or slight distortion can give a site a gradient or an asymmetry that the structure's symmetry forbids. Where it makes a site's atoms differ, the largest is given. An NQR line leaves out the hyperfine field of that order, which would split it.", "The remaining notes are on the crystal's structure and ground state.", "The crystal's structure is within 0.1 Å of space group P-31c.", "In our tests on five chlorides and bromides, the gap in r²SCAN with a U was up to 1.5 eV too narrow.", "r²SCAN+U+rVV10 can choose the wrong magnetic order, or give one to a crystal that really has none.", "With a U, an order of the d orbitals can distort a crystal far more than it really does."], "caution": "Some of these results are doubtful; see the notes after them.", "values": {"sites": {"K": {"Vzz_1e21_V_per_m2": -0.73, "asymmetry": 0.32, "isotope": "39K", "quadrupole_coupling_size_MHz": 1.06, "highest_NQR_line_MHz": 0.538}, "Mn": {"Vzz_1e21_V_per_m2": 0.55, "asymmetry": 0.45, "isotope": "55Mn", "quadrupole_coupling_size_MHz": 4.38, "highest_NQR_line_MHz": 1.27}, "Ti": {"Vzz_1e21_V_per_m2": 9.0, "asymmetry": 0.21, "isotope": "49Ti", "quadrupole_coupling_size_MHz": 53.8, "highest_NQR_line_MHz": 11.5}, "Cl1": {"Vzz_1e21_V_per_m2": -6.91, "asymmetry": 0.71, "Vzz_axis": "at 90° to its shortest bond (to Ti)", "isotope": "35Cl", "quadrupole_coupling_size_MHz": 13.7, "highest_NQR_line_MHz": 7.38}, "Cl2": {"Vzz_1e21_V_per_m2": -5.82, "asymmetry": 0.92, "Vzz_axis": "at 89° to its shortest bond (to Ti)", "isotope": "35Cl", "quadrupole_coupling_size_MHz": 11.5, "highest_NQR_line_MHz": 6.51}, "Cl3": {"Vzz_1e21_V_per_m2": -6.83, "asymmetry": 0.65, "Vzz_axis": "at 88° to its shortest bond (to Ti)", "isotope": "35Cl", "quadrupole_coupling_size_MHz": 13.5, "highest_NQR_line_MHz": 7.21}}}, "structure": {"cell": {"a": 6.489, "b": 11.209, "c": 13.303, "beta": 90.24}, "sites": [["K", "4a", 0, 0, 0], ["Mn", "4e", 0, 0.3293, 0.25], ["Ti", "4e", 0, 0.6657, 0.25], ["Cl", "8f", 0.1291, 0.4963, 0.8551], ["Cl", "8f", 0.176, 0.189, 0.8554], ["Cl", "8f", 0.1947, 0.1832, 0.3577]], "relaxed_in": "r²SCAN+U+rVV10 (U = 1.7 eV on Mn and 1.4 eV on Ti)", "starting_structure": "a calculated one from the Alexandria database"}, "ground_state": {"method": "r²SCAN+U+rVV10", "program": "dft", "energy_above_hull_meV_per_atom": 9, "magnetic_order": "ferromagnetic", "kind_of_order_is_decided_in_this_method": false}, "notes_on_the_results": {"notes": ["By Löwdin's projections, Cl1's p orbital along the axis of Vzz holds 1.94 electrons, and the two across it 1.82 each on average; Cl2's p orbital along the axis of Vzz holds 1.92 electrons, and the two across it 1.83 each on average; Cl3's p orbital along the axis of Vzz holds 1.94 electrons, and the two across it 1.83 each on average. These counts move charge from anions to cations, so they compare only between sites with like neighbours, and to about 0.03 electron. In our tests an imbalance of under 0.2 electron followed the gradient poorly.", "Where the asymmetry is near 1, Vzz's sign and axis say little.", "The remaining notes are on the crystal's structure and ground state.", "The crystal's relaxation began in space group P-31c with 18 atoms in the primitive cell, and didn't keep that symmetry.", "The magnetic order is undecided, since the lowest states are too close to rank with confidence.", "The electrons with a U may settle in several states, and this is the lowest that a search found in this cell."]}, "run_times": {"this_property": ["r²SCAN+U+rVV10 single point with electric field gradients (18 atoms, 96 k-points, spin-polarised): 53 s on 16 vCPUs (Intel Xeon).", "r²SCAN+U+rVV10 single point (18 atoms, 96 k-points, spin-polarised): 69 s on 16 vCPUs (Intel Xeon).", "Together these used 33 vCPU-minutes."]}}